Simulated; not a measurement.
{"formula": "La2O3", "space_group": "P-3m1", "property": "a dopant's or impurity's charge states, levels and formation energy", "of": {"defect": "F on O's site", "site": ["O", "1a", 0, 0, 0]}, "series": ["Guests on O's site in La2O3 (P-3m1)", "F on O's site in different crystals"], "results": {"r²SCAN": {"method": {"name": "r²SCAN supercell at one k-point, searched from several starting structures in PBEsol, corrected for its size, and set against HSE06's band edges, with the energies of the states that are stable or nearly so from a larger supercell of 120 atoms", "program": "VASP 6.6.1 for the supercells and the alignment of the band edges, and our DFT code for the host's permittivities, gap in HSE06 and competing phases, with our own scripts for the search, the relaxations and the size correction", "known_error": "As it's run here, 16 levels of single donors were 0.12 eV from measured ones on average, or 39% of their mean depth. It gave no value for 4 more, which may be the harder ones. The tests of the method as it's run here weren't blind: the calculation, and our rules for which values count, were refined after results on those cases had been seen, though nothing was fitted to them. With earlier builds and no larger supercell, a blind test missed our pass mark on 20 donors, whose depths were 0.15 eV from measured ones on average (75% of the mean depth). Formation energies were checked only for 8 interstitial 3d metals in Si, and were 0.43 eV (16%) from measured ones on average, and mostly too low.", "formation_energies": "They are VASP's, all lowered by 0.07 eV, which is our DFT code's difference from it on single points at a charge of +1, each with its own elements. That is because VASP's PAW files here are lighter."}, "values": {"host_band_gap_in_HSE06_eV": 5.28, "stable_charges": [1, 0], "further_charges_may_be_stable": true, "transition_levels": [{"charges": "+1/0", "above_valence_band_eV": null, "below_conduction_band_eV": null}], "formation_energy_with_fermi_level_at_valence_band_top_eV": {"+1": -3.95, "0": null}, "formation_energy_with_fermi_level_in_mid_gap_eV": -1.31, "growth_for_these_energies": {"favours_the_defect": "most", "chemical_potentials_from_elements_at_0_K_eV": {"F": -6.33, "O": -6.12}, "in_equilibrium_with": ["elemental La", "solid LaOF from the Materials Project"]}}, "bader_charges": {"method": "Bader's partition of r²SCAN's density in our DFT code, on VASP's structures and spins, in units of e. They are usually much smaller than formal charges.", "by_the_cell's_charge": {"+1": {"guest": -0.86, "atom_that_it_replaces": -1.44, "nearest_neighbours": [{"element": "La", "count": 6, "mean_charge": 2.1, "in_the_perfect_crystal": 2.09}, {"element": "O", "count": 6, "mean_charge": -1.37, "in_the_perfect_crystal": -1.37}]}}}, "second_code": {"method": "Our DFT code repeated the stable states in r²SCAN as single points on VASP's structures and spins, with its own PAW files and its own energies of the elements. It then searched each for a lower electronic state, with the spin free and the atoms held. The structures, the band edges, any change in a larger supercell and any hydrogen-like estimate are taken from the first calculation, so those aren't checked.", "formation_energy_from_the_elements_in_mid_gap": {"VASP_eV": -1.45, "dft_eV": -1.52, "difference_as_percent": -5.2}, "search_by_charge": {"+1": "It found no state more than 0.05 eV lower."}}}, "HSE06": {"method": {"name": "HSE06 supercell at one k-point, with the atoms relaxed from where r²SCAN left them after a search in PBEsol, and corrected for its size, with r²SCAN's changes of energy in a larger supercell of 120 atoms", "program": "Our DFT code, after the semilocal runs in VASP 6.6.1, with our own scripts for the search, the relaxations and the size correction", "known_error": "As it's run here, 19 levels of single donors were 0.10 eV from measured ones on average, or 32% of their mean depth. It gave no value for 1 more, which may be the harder ones. The tests of the method as it's run here weren't blind: the calculation, and our rules for which values count, were refined after results on those cases had been seen, though nothing was fitted to them. With an earlier build of VASP, no larger supercell and the atoms held, a blind test missed our pass mark on 20 donors, whose depths were 0.13 eV from measured ones on average (59% of the mean depth)."}, "values": {"host_band_gap_eV": 5.23, "stable_charges": [1, 0], "further_charges_may_be_stable": true, "transition_levels": [{"charges": "+1/0", "above_valence_band_eV": 4.87, "below_conduction_band_eV": 0.36, "doubt": "One of its states may have a widely spread carrier, so it is less sure"}]}}, "DD-RSH-CAM": {"method": {"name": "DD-RSH-CAM supercell at one k-point, with the atoms relaxed from where r²SCAN left them after a search in PBEsol, and corrected for its size, with r²SCAN's changes of energy in a larger supercell of 120 atoms", "program": "Our DFT code, after the semilocal runs in VASP 6.6.1, with our own scripts for the search, the relaxations and the size correction", "known_error": "As it's run here, 20 levels of single donors were 0.15 eV from measured ones on average, or 50% of their mean depth, and mostly too deep. The tests of the method as it's run here weren't blind: the calculation, and our rules for which values count, were refined after results on those cases had been seen, though nothing was fitted to them. With an earlier build of VASP, no larger supercell and the atoms held, a blind test missed our pass mark on 17 donors, whose depths were 0.19 eV from measured ones on average (79% of the mean depth)."}, "values": {"host_band_gap_eV": 6.23, "stable_charges": [1, 0], "further_charges_may_be_stable": true, "transition_levels": [{"charges": "+1/0", "above_valence_band_eV": 5.58, "below_conduction_band_eV": 0.66, "doubt": "One of its states may have a widely spread carrier, so it is less sure"}]}}}, "agreement": "The functionals r²SCAN, HSE06 and DD-RSH-CAM agree that this defect can turn positive (a donor level), and that it is stable at a charge of +1 and 0. A level counts here however deep it is, and needn't dope the crystal. Further charges may be stable in each. The one level that can be compared is (+1/0): HSE06 and DD-RSH-CAM put it 93% and 90% of the way up their gaps, and differ by 3% of the gap. Levels that aren't settled in r²SCAN are left out of this comparison, and may differ more. These results aren't independent: the hybrids start from r²SCAN's structures and spins, or from each other's, and try no other charge, and r²SCAN takes HSE06's band edges.", "formation_energy_from_the_elements_in_mid_gap": {"about": "The guest comes from its element at 0 K, and any atom that it replaces returns to its own, so no compound limits their chemical potentials. The Fermi level is in the middle of HSE06's gap, and each method has its own lowest charge there. The elements have r²SCAN's structures and magnetic orders in each method, but for weak moments and moves worth under 0.05 eV, and any change that r²SCAN found in a larger supercell is added in each. Unless it's noted otherwise, the r²SCAN and rev-vdW-DF2 values are VASP's, shifted by our DFT code's difference from it on single points in r²SCAN. The HSE06 value comes from the same code and supercells as its levels, with no dispersion forces. The rev-vdW-DF2 value comes from single points in VASP on r²SCAN's structures and spins, at each charge within 0.5 eV of the lowest in r²SCAN. HSE06's and rev-vdW-DF2's formation energies haven't been checked against measurements.", "r²SCAN": {"program": "VASP, shifted towards our DFT code", "charge": 1, "energy_eV": -1.52}, "HSE06": {"program": "our DFT code", "charge": 1, "energy_eV": -1.66, "by_charge_with_fermi_level_at_valence_band_top_eV": {"+1": -4.27, "0": 0.6}}, "rev-vdW-DF2": {"program": "VASP, shifted towards our DFT code", "charge": 1, "energy_eV": -1.2}, "agreement": {"on_the_sign": "they agree", "spread_eV": 0.46, "spread_as_percent_of_the_mean_size": 32}}, "explaining_quantities": {"about": "These are for the first supercell, and the charges that came out stable, except those whose energy is only an estimate. Each functional relaxes from the last one's structure, and stops once it's predicted to gain under 8 meV more (16 in r²SCAN, after its first step), so distances may be a few hundredths of an Å off its own minimum, or still the last one's. One k-point can split bonds that should be equal, by as much as 6% for a soft centre in a narrow gap, and so a splitting of that size doesn't show a real distortion. A guest's move off its site may be false too. Orbitals are Kohn–Sham ones at the supercell's one k-point, which misses the band edges, and count from that functional's own valence-band top with no correction for the cell's charge, so they aren't transition levels. The nearest atoms needn't all be bonded.", "host_band_edges_on_r²SCAN's_structure_with_the_mean_potentials_aligned": {"r²SCAN": {"valence_band_top_eV": 0.0, "conduction_band_bottom_eV": 4.24}, "HSE06": {"valence_band_top_eV": -0.69, "conduction_band_bottom_eV": 4.59}}, "host_static_permittivity_in_r²SCAN_principal_values": [26.0, 26.0, 26.7], "r²SCAN": {"moments_and_shares": "within VASP's atomic spheres", "nearest_atoms_of_the_replaced_atom_Å": {"La": [2.73, 2.73, 2.73, 2.73, 2.73, 2.73], "O": [3.14, 3.14, 3.14, 3.14, 3.14, 3.14]}, "by_charge": {"+1": {"nearest_atoms_Å": {"La": [2.8, 2.8, 2.8, 2.81, 2.81, 2.81], "O": [3.07, 3.08, 3.08, 3.08, 3.08, 3.08]}, "guest_off_its_site_Å": 0.01, "largest_move_of_a_host_atom_Å": 0.08, "the_cell's_moment_μB": 0, "highest_filled_orbital": {"eV": -0.08, "percent_on_the_guest": 0}, "lowest_empty_orbital": {"eV": 4.34, "percent_on_the_guest": 0}}}}, "HSE06": {"moments_and_shares": "Hirshfeld's and Voronoi's, in our DFT code", "nearest_atoms_of_the_replaced_atom_Å": {"La": [2.73, 2.73, 2.73, 2.73, 2.73, 2.73], "O": [3.14, 3.14, 3.14, 3.14, 3.14, 3.14]}, "by_charge": {"+1": {"nearest_atoms_Å": {"La": [2.82, 2.82, 2.82, 2.82, 2.83, 2.83], "O": [3.07, 3.08, 3.08, 3.08, 3.08, 3.08]}, "guest_off_its_site_Å": 0.0, "largest_move_of_a_host_atom_Å": 0.1, "the_cell's_moment_μB": 0, "highest_filled_orbital": {"eV": -0.06, "percent_on_the_guest": 0}, "lowest_empty_orbital": {"eV": 5.42, "percent_on_the_guest": 0}}, "0": {"nearest_atoms_Å": {"La": [2.8, 2.81, 2.83, 2.83, 2.86, 2.88], "O": [3.02, 3.03, 3.07, 3.07, 3.08, 3.08]}, "guest_off_its_site_Å": 0.01, "largest_move_of_a_host_atom_Å": 0.15, "the_cell's_moment_μB": 1, "moment_on_the_guest_μB": 0.0, "highest_filled_orbital": {"eV": 4.16, "percent_on_the_guest": 0}, "lowest_empty_orbital": {"eV": 5.35, "percent_on_the_guest": 0}}, "-1": {"is_settled": false, "nearest_atoms_Å": {"La": [2.78, 2.78, 2.84, 2.84, 2.89, 2.89], "O": [2.99, 2.99, 3.06, 3.06, 3.08, 3.08]}, "guest_off_its_site_Å": 0.0, "largest_move_of_a_host_atom_Å": 0.19, "the_cell's_moment_μB": 0, "highest_filled_orbital": {"eV": 4.29, "percent_on_the_guest": 0}, "lowest_empty_orbital": {"eV": 5.44, "percent_on_the_guest": 0}}}}, "DD-RSH-CAM": {"moments_and_shares": "Hirshfeld's and Voronoi's, in our DFT code", "nearest_atoms_of_the_replaced_atom_Å": {"La": [2.73, 2.73, 2.73, 2.73, 2.73, 2.73], "O": [3.14, 3.14, 3.14, 3.14, 3.14, 3.14]}, "by_charge": {"+1": {"nearest_atoms_Å": {"La": [2.82, 2.83, 2.83, 2.83, 2.83, 2.83], "O": [3.07, 3.08, 3.08, 3.08, 3.08, 3.08]}, "guest_off_its_site_Å": 0.0, "largest_move_of_a_host_atom_Å": 0.1, "the_cell's_moment_μB": 0, "highest_filled_orbital": {"eV": -0.07, "percent_on_the_guest": 0}, "lowest_empty_orbital": {"eV": 6.46, "percent_on_the_guest": 0}}, "0": {"nearest_atoms_Å": {"La": [2.8, 2.81, 2.83, 2.84, 2.86, 2.88], "O": [3.02, 3.03, 3.07, 3.08, 3.08, 3.08]}, "guest_off_its_site_Å": 0.01, "largest_move_of_a_host_atom_Å": 0.15, "the_cell's_moment_μB": 1, "moment_on_the_guest_μB": 0.0, "highest_filled_orbital": {"eV": 4.51, "percent_on_the_guest": 0}, "lowest_empty_orbital": {"eV": 6.37, "percent_on_the_guest": 1}}, "-1": {"is_settled": false, "nearest_atoms_Å": {"La": [2.78, 2.78, 2.84, 2.85, 2.89, 2.89], "O": [2.99, 2.99, 3.06, 3.06, 3.08, 3.08]}, "guest_off_its_site_Å": 0.0, "largest_move_of_a_host_atom_Å": 0.2, "the_cell's_moment_μB": 0, "highest_filled_orbital": {"eV": 4.65, "percent_on_the_guest": 0}, "lowest_empty_orbital": {"eV": 6.49, "percent_on_the_guest": 0}}}}}, "structure": {"host": {"relaxed_in": "r²SCAN", "relaxed_by": "our DFT code", "cell": {"a": 3.935, "c": 6.127}, "sites": [["La", "2d", "1/3", "2/3", 0.2462], ["O", "1a", 0, 0, 0], ["O", "2d", "1/3", "2/3", 0.6461]], "starting_structure": "a calculated one from the Materials Project"}, "defect_in_r²SCAN": {"supercell_vectors_Å": [[7.871, 0.0, -6.127], [-3.935, 6.816, -6.127], [3.935, 6.816, 6.127]], "the_16_nearest_atoms_from_the_guest_by_charge_Å": {"+1": [["La", 0.01, 2.35, 1.53], ["La", -2.02, 1.18, -1.54], ["La", -2.04, -1.16, 1.54], ["La", 2.03, -1.19, 1.53], ["La", -0.01, -2.35, -1.54], ["La", 2.04, 1.16, -1.54], ["O", -1.92, 1.12, 2.13], ["O", -0.01, -2.22, 2.13], ["O", -1.93, -1.1, -2.13], ["O", 1.93, 1.1, 2.13], ["O", 0.01, 2.22, -2.13], ["O", 1.92, -1.12, -2.13], ["O", 1.97, 3.39, -0.01], ["O", -1.95, 3.4, 0.01], ["O", -3.92, 0.0, -0.01], ["O", 3.92, -0.01, 0.0]]}}}, "notes": {"on all the methods": ["Charges from +1 to −1 were calculated, in a supercell of 60 atoms whose images lie 10.0 Å apart. There, at one mean-value k-point, away from Γ, VASP relaxed 49 defect structures with PBEsol, and then, with r²SCAN, the best at each charge that the defect held. A relaxation stops, often at its first step in the second functional, once it is predicted to gain under 4 meV more in the first or 8 meV in the second (16 after its first step), and that gain is counted. One that runs out of steps may have up to 50 meV left. The size correction (after Kumagai and Oba) uses a static permittivity of 26 to 27 by axis. Of the structures in PBEsol, 28 began from random distortions on the reported site, at charges of +1, 0 and −1, and seven of these came to no usable end. Where PBEsol left other forms near the best there, the lowest few were relaxed in r²SCAN too. That stage found no clearly lower state that is counted. Each of two sites of O had its own search through the charges. The numbers here are for the site O1, on which the defect costs least in PBEsol at a charge of +1.", "Much of the conduction-band bottom lies on La, whose 4f levels r²SCAN misplaces, so the defect's levels are less sure than usual. At a charge of −1 the extra electrons spread widely from each of the search's usual starting structures that settled in PBEsol, whose conduction band lies too low. So four distorted starting structures were relaxed again at a k-point where that band lies 0.05 eV higher. None gave a settled structure with those electrons localised in the gap. A DX centre isn't ruled out.", "The levels on the other site are only for information, and are from r²SCAN's energies in the first supercell, counted from HSE06's valence-band top. On O2 it costs 0.21 eV more in mid-gap, and has (+1/−1) unsettled at 4.89 eV. So a lower state on another site may have been missed.", "Only the nearest neighbours are listed, so longer bonds may be left out.", "An element's sites are numbered in the order in which the structure lists them.", "Every value leaves out spin–orbit coupling, which in r²SCAN hardly changes the host's gap.", "The host was relaxed with its symmetry kept. On a coarser k-mesh that both codes took, VASP's gap with the supercell's PAW files differs from our DFT code's in HSE06 by +0.012 eV (+0.2%), and in DD-RSH-CAM by +0.013 eV (+0.2%).", "DD-RSH-CAM's share of exact exchange comes from the electronic permittivity in r²SCAN, and wasn't made self-consistent. Fitted to the screening in the random-phase approximation on r²SCAN's bands, its inverse range is 1.44 Å⁻¹.", "The search can still miss a lower structure. In 91 settled defects of a random sample, twelve further random starting structures at each charge that they held lowered the least energy at some Fermi level by over 0.1 eV in 11, in r²SCAN's first supercell. The median of those falls was 0.4 eV (17% of the gap), and the largest 1.9 eV. Counting unstable charges too, 27 of 424 states fell by over 0.1 eV. This record's values include no such further random structures.", "To scale any error here, 0.1 eV is 1.9% of this crystal's gap in HSE06. The tests and other runs of ours that the methods' notes cite mostly used earlier builds of the programs."], "on r²SCAN": ["Aligned by the mean electrostatic potential, HSE06's valence-band top lies 0.69 eV below r²SCAN's, and its conduction-band bottom 0.35 eV above r²SCAN's, whose gap is 4.24 eV with the supercell's settings. Unless it is said below, a deep level stays put while those edges move, so its depth changes by that edge's shift.", "With r²SCAN, VASP also relaxed the states that are stable or nearly so in a larger supercell, of 120 atoms whose images lie 13.6 Å apart, and corrected them likewise. That changed their energies by +0.03 eV at +1. The results include those changes, while the structures are the first cell's. Any other charge takes the change of the nearest one that was repeated. Counting from the valence-band top, the first cell alone gave (+1/0) not settled.", "The level (+1/0) isn't settled: at a charge of 0, the search for a trapped electron found, as its lowest, one that has at most a quarter of its orbital on any one atom, and whose depth this method can't give. It isn't known whether the defect can turn negative.", "At a charge of +1, it has 6 La at 2.81 Å and 6 O at 3.08 Å, where O had 6 La at 2.73 Å and 6 O at 3.14 Å.", "These further numbers aren't settled. A state at a charge of 0 isn't counted, since a carrier might trap itself more deeply. If it is counted, then by r²SCAN's own states, at +1, 0 and −1, (+1/0) lies 0.49 eV below the conduction-band bottom. At a charge of 0 the search for a trapped electron found one that is bound by 0.56 eV, but only 12% of it lies on its leading atom. The distortion that traps the electron costs 0.85 eV, so that its light would peak at 3.88 eV.", "These numbers aren't settled, and are only for information. With the Fermi level at the valence-band top, the formation energy came out at 1.30 eV or less at a charge of 0. A bound isn't a run's energy, but that of the next charge with a weakly bound carrier added.", "F₂ and O₂ are taken as no richer than at 1000 K and 1 bar, and all else is at 0 K. With the Fermi level less than 3.95 eV above the valence-band top its energy is below zero, so it would form until it had pushed the Fermi level back.", "HSE06 often makes so wide a gap too narrow, by a few tenths of an eV or, in the widest, by over 2 eV, so levels may lie further from one edge or both than is given, and one just inside the true gap may be missed. The edges' error also passes into the formation energies of charged states, and of those with a shallow or localised carrier.", "The chemical potentials rest on energies at 0 K in r²SCAN, by our DFT code, of the elements, the host and any competing phases, each relaxed within its symmetry and searched for lower magnetic states in small cells. Those phases were picked from lists of known and predicted crystals by earlier calculations and learned potentials' estimates, so one may have been missed. Unmeasured cells that seem to be only the host with a little of the guest weren't counted."], "on HSE06": ["Our DFT code then relaxed the perfect cell and three of the defect's structures in HSE06, on the same lattice. The perfect cell's atoms moved by up to 0.01 Å, which gained 0.01 eV, and the defect's structures were given the same moves beforehand. The valence-band top and the gap of 5.23 eV are HSE06's by our DFT code for the crystal's own cell, whose atoms were relaxed likewise, but on a k-mesh and with its symmetry kept. That narrowed the gap by 0.05 eV.", "A carrier that is widely spread in r²SCAN isn't shown to be localised in the hybrid. Such an electron's level is less sure.", "A charge of −1 isn't counted, since its last carriers may belong to the host, and stay near the defect only in so small a cell. But it may be a real state of the defect.", "At each structure's end our DFT code searched for a lower electronic state, with the net spin free. The atoms were held in that search, so it can miss a state that is lower only once they have moved. For the states that count it found none more than 0.03 eV lower.", "With r²SCAN, VASP also relaxed the states that are stable or nearly so in a larger supercell, of 120 atoms whose images lie 13.6 Å apart, and corrected them likewise. That changed their energies by +0.03 eV at +1. HSE06 wasn't run in that cell, and its energies at those charges are given the same changes. Any other charge takes the change of the nearest one that was repeated.", "As the Fermi level rises through the gap, the defect's charge seems to go from +1 to 0, then −1. (+1/0) lies 4.87 eV above the valence-band top and 0.36 eV below the conduction-band bottom. (0/−1) isn't settled, and came out 4.94 eV above the valence-band top and 0.30 eV below the conduction-band bottom.", "Counting from the valence-band top, the study from r²SCAN's energies, in HSE06's gap of 5.28 eV on r²SCAN's structure, has (+1/0) not settled.", "At a charge of +1, it has 6 La at 2.82 Å and 6 O at 3.08 Å, where O had 6 La at 2.73 Å and 6 O at 3.14 Å. At a charge of 0, with one unpaired electron and 71% of the atoms' spin on six La, it has 6 La at 2.80 to 2.88 Å and 6 O at 3.02 to 3.08 Å, where O had 6 La at 2.73 Å and 6 O at 3.14 Å. At a charge of −1, it has 6 La at 2.78 to 2.89 Å and 6 O at 2.99 to 3.08 Å, where O had 6 La at 2.73 Å and 6 O at 3.14 Å.", "The defect's own relaxation in HSE06 gained 0.03 eV at +1, 0.02 eV at 0 and 0.02 eV at −1. At a charge of 0 the hybrid started from a structure that may spread the electron too far in so polar a crystal, so its level may be deeper.", "The following capture's numbers are only for information, and aren't settled, since a carrier has a wide orbital, which so small a cell confines. At a charge of 0 the defect can capture a hole from the valence-band top, which frees 4.87 eV. The atoms then move, by 2.6 amu^½ Å in mass-weighted distance, and give 0.93 eV to phonons, so the emission peaks at 3.95 eV. Of that relaxation, 0.30 eV is the correction for the cell's size, mostly for the ions' polarisation beyond it. The motion and its forces are only those within the cell. By the forces that set off that motion, the phonons' mean energy is 52 meV, and so the Huang–Rhys factor is 18. That makes the band 0.52 eV wide at half its height in the cold, and 0.59 eV at 300 K. The two states' parabolas cross 4.2 eV up, which is the classical barrier to capture without light. Any error in HSE06's gap passes into these energies.", "HSE06 often makes so wide a gap too narrow, by a few tenths of an eV or, in the widest, by over 2 eV, so levels may lie further from one edge or both than is given, and one just inside the true gap may be missed."], "on DD-RSH-CAM": ["Our DFT code then relaxed the perfect cell and three of the defect's structures in DD-RSH-CAM, on the same lattice. The perfect cell's atoms moved by up to 0.01 Å, which gained 0.03 eV, and the defect's structures were given the same moves beforehand. The valence-band top and the gap of 6.23 eV are DD-RSH-CAM's by our DFT code for the crystal's own cell, whose atoms were relaxed likewise, but on a k-mesh and with its symmetry kept. That narrowed the gap by 0.07 eV. DD-RSH-CAM's share of exact exchange falls from 100% at short range to 22% at long range, which is the inverse of the crystal's electronic permittivity, and is half way between at 0.3 Å.", "A carrier that is widely spread in r²SCAN isn't shown to be localised in the hybrid. Such an electron's level is less sure.", "A charge of −1 isn't counted, since its last carriers may belong to the host, and stay near the defect only in so small a cell. But it may be a real state of the defect.", "At each structure's end our DFT code searched for a lower electronic state, with the net spin free. The atoms were held in that search, so it can miss a state that is lower only once they have moved. For the states that count it found none more than 0.03 eV lower.", "With r²SCAN, VASP also relaxed the states that are stable or nearly so in a larger supercell, of 120 atoms whose images lie 13.6 Å apart, and corrected them likewise. That changed their energies by +0.03 eV at +1. DD-RSH-CAM wasn't run in that cell, and its energies at those charges are given the same changes. Any other charge takes the change of the nearest one that was repeated.", "As the Fermi level rises through the gap, the defect's charge seems to go from +1 to 0, then −1. (+1/0) lies 5.58 eV above the valence-band top and 0.66 eV below the conduction-band bottom. (0/−1) isn't settled, and came out 5.62 eV above the valence-band top and 0.61 eV below the conduction-band bottom.", "Counting from the valence-band top, the study from r²SCAN's energies, in HSE06's gap of 5.3 eV, has (+1/0) not settled.", "At a charge of +1, it has 6 La at 2.83 Å and 6 O at 3.08 Å, where O had 6 La at 2.73 Å and 6 O at 3.14 Å. At a charge of 0, with one unpaired electron and 70% of the atoms' spin on six La, it has 6 La at 2.80 to 2.88 Å and 6 O at 3.02 to 3.08 Å, where O had 6 La at 2.73 Å and 6 O at 3.14 Å. At a charge of −1, it has 6 La at 2.78 to 2.89 Å and 6 O at 2.99 to 3.08 Å, where O had 6 La at 2.73 Å and 6 O at 3.14 Å.", "The defect's own relaxation in DD-RSH-CAM gained 0.03 eV at +1, 0.02 eV at 0 and 0.03 eV at −1. At a charge of 0 the hybrid started from a structure that may spread the electron too far in so polar a crystal, so its level may be deeper.", "The following capture's numbers are only for information, and aren't settled, since a carrier has a wide orbital, which so small a cell confines. At a charge of 0 the defect can capture a hole from the valence-band top, which frees 5.58 eV. The atoms then move, by 2.7 amu^½ Å in mass-weighted distance, and give 0.99 eV to phonons, so the emission peaks at 4.58 eV. Of that relaxation, 0.30 eV is the correction for the cell's size, mostly for the ions' polarisation beyond it. The motion and its forces are only those within the cell. By the forces that set off that motion, the phonons' mean energy is 54 meV, and so the Huang–Rhys factor is 19. That makes the band 0.54 eV wide at half its height in the cold, and 0.62 eV at 300 K. The two states' parabolas cross 5.3 eV up, which is the classical barrier to capture without light. Any error in DD-RSH-CAM's gap passes into these energies.", "In our tests on oxides of Zn, Cd or main-group metals, DD-RSH-CAM's gap was usually wider than the measured one, in nine of them by 0.7 eV on average. So this gap may be too wide, and levels may lie nearer one edge or both than is given."]}, "run_times": ["HSE06 single point, with a search for lower states, in our DFT code (60 atoms): 14 s on one H200.", "HSE06 relaxation, with a search for lower states, in our DFT code (60 atoms): 13 s on one H200.", "HSE06 band edges of the host in our DFT code (5 atoms): 12 s on 16 vCPUs (AMD EPYC).", "HSE06 relaxation of the host's own cell in our DFT code (5 atoms): 23 s on 8 vCPUs (AMD EPYC).", "HSE06 band edges of the host in our DFT code (5 atoms): 26 s on 8 vCPUs (AMD EPYC).", "HSE06 relaxation, with a search for lower states, in our DFT code, 3 runs (60 atoms): 344 to 588 s each on 8 vCPUs (AMD EPYC).", "DD-RSH-CAM single point, with a search for lower states, in our DFT code (60 atoms): 18 s on one H200.", "DD-RSH-CAM relaxation, with a search for lower states, in our DFT code (60 atoms): 15 s on one H200.", "DD-RSH-CAM band edges of the host in our DFT code (5 atoms): 14 s on 16 vCPUs (AMD EPYC).", "DD-RSH-CAM relaxation of the host's own cell in our DFT code (5 atoms): 40 s on 8 vCPUs (Intel Xeon).", "DD-RSH-CAM band edges of the host in our DFT code (5 atoms): 98 s on 8 vCPUs (Intel Xeon).", "DD-RSH-CAM relaxation, with a search for lower states, in our DFT code, 3 runs (60 atoms): 556 to 1,067 s each on 8 vCPUs (AMD EPYC).", "HSE06 single point, with a search for lower states, in our DFT code (60 atoms): 145 s on 8 vCPUs (Intel Xeon).", "DD-RSH-CAM single point, with a search for lower states, in our DFT code (60 atoms): 172 s on 8 vCPUs (AMD EPYC).", "HSE06 single point of a reference in our DFT code, 2 runs (2 atoms): 5 to 10 s each on 8 vCPUs (AMD EPYC).", "r²SCAN single point, with a search for lower states, in our DFT code, 2 runs (60 atoms): 65 to 79 s each on 8 vCPUs (Intel Xeon).", "r²SCAN single point of a reference in our DFT code, 2 runs (2 atoms): 5 to 12 s each on 8 vCPUs (AMD EPYC)."]}